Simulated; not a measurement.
{"property": "core-level binding energies and their shifts (XPS)", "surface": "β-Si₃N₄(0001) with 6.0 NH₂ and 6.0 NH per nm²", "species": "HfI4 (hafnium tetraiodide), adsorbed whole. Its Hf is bonded to 1 N of the surface. It accepts 4 hydrogen bonds.", "structure_from": "r²SCAN+rVV10 in our DFT code relaxed it, after a search with a learned potential. It's the lowest structure found in which the adsorbate stays whole, and its reactions, which may lead lower, weren't searched for. In that functional it lies at -1.19 eV from the clean slab and the free adsorbate.", "series": ["Core levels after adsorption of compounds of Hf on β-Si₃N₄(0001) with 6.0 NH₂ and 6.0 NH per nm², changing the ligands", "Core levels after adsorption of the compounds MI4 on β-Si₃N₄(0001) with 6.0 NH₂ and 6.0 NH per nm², changing the central atom M", "Core levels after adsorption of HfI4 on the metals, nitrides and oxides that meet in selective deposition, changing the surface"], "slab": "The slab was cut from the bulk crystal, with five atomic planes. Its lowest layers are held at the bulk's places, and their cut bonds are capped with H. Its top was annealed with the learned potential PET-MAD-S 1.6, and r²SCAN+rVV10 then chose among several forms. Here its cell has 45 Si, 69 N, 45 H, Hf and 4 I in all, on 1.50 nm², which makes 0.67 of the added species per nm². The crystal's own narrow channels run straight through the slab, to its held back.", "definition": "A binding energy is the energy that takes one electron out of that atom's core shell, with the other electrons relaxed and the nuclei held, as in the main line of an X-ray photoelectron spectrum (XPS). It counts from the clean face's vacuum level, with the substrate's own lines held where they are on the clean face, as spectra are aligned in practice. A measured spectrum counts from the sample's Fermi level, and so lies several eV lower, so it's the distances between the lines here, the substrate's included, that compare with one. A shift is this line less the other, so that a positive one is a higher binding energy. Its initial-state part is the change in the depth of the shell's Kohn–Sham level without a hole, and its final-state part is the rest, which is negative where the hole is better screened. Satellites, multiplets and vibrations are left out.", "method": "Plane-wave PAW DFT in VASP 6.6.1, in r²SCAN, HSE06 and PBEsol, all on that one structure, with a cutoff of 450 eV, real-space projectors, Gaussian smearing of 0.05 eV, the Γ point, and the Coulomb kernel cut off across the vacuum. The PAW files are Si_GW, N_GW, H, Hf_sv_GW and I. Each energy is the difference of two self-consistent total energies, with and without the hole (ΔSCF). The hole is spherical and has no spin, and the rest of the core is frozen. The runs have no spin. The electron leaves the slab. Our own classical correction turns the thin slab, with a hole in every cell, into a thick solid with one hole. It treats the hole as a charge in a layered dielectric (after Komsa and Pasquarello, Phys. Rev. Lett. 110, 095505, 2013), whose permittivity is the slab's own answer to a field in r²SCAN. With a hole the bands' fillings are held, with few or no empty bands, so VASP's warnings of too few bands and of their order are expected. The energy is minimised until a step gains under 3 meV, or for at most 16 steps (twice, if those still gain over 30), in PBEsol from the ground state's orbitals, and then in each other functional from the last one's. That aims at the state which grows out of the ground state, though where the hole pulls an empty level down, electrons can drift into it. Charges are Bader's, from critic2, and count the hole's own. They're only a rough guide to a shift, since a hole makes its atom's basin swell, and the border between two atoms of one element moves easily. So a species' gain of Bader electrons overstates what the hole draws from the slab, most of all where its atom is bonded to the surface. A bond here is a distance within about 0.4 Å of the sum of two covalent radii.", "scale": "The calculation gives only differences, so each functional is made to match one measured line of each element, which no shift depends on: Hf 4f7/2 at 14.2 eV from the Fermi level in hafnium (as given by the X-Ray Data Booklet), with HSE06 made to match r²SCAN on HfCl4 gas instead; I 3d5/2 at 627.56 eV in HI gas (as given by Beach, 1985); N 1s at 405.52 eV in NH3 gas (as given by Jana and Herbert, 2023); Si 2p3/2 at 107.1 eV in SiH4 gas (our estimate from the 107.3 eV that Ozaki et al., 2016 give for Si 2p, which we take for the doublet's centre). ", "known_errors": "Our lab check was on OH, water and small molecules on oxides, half of them on TiO₂. r²SCAN missed 14 measured shifts between two lines of one element in one sample by 0.30 eV on average, or 11% of their mean size (HSE06 by 0.31 eV and PBEsol by 0.29 eV), and by 1.1 at most, and had the right sign in 14 of the 14 of 0.2 eV or more. It missed 4 distances between lines of unlike elements by 0.34 eV on average, or 0.16% (HSE06 by 0.26 eV and PBEsol by 0.53 eV), and by 0.5 at most. That met our own marks. It had no case like this one, with such a species on this sort of substrate, so these values' errors may be larger. A transition metal's own line in a compound is less sure: r²SCAN missed 6 measured shifts of Ti, Cr, Fe and Co between gases by 0.45 eV on average, or 18% (HSE06 by 0.30 eV). The scale of Hf is set in a metallic crystal, and carries over to other materials less well. On such scales r²SCAN's binding energies of gases were off from measurements by -0.1 to +0.1 eV for Sn, -1.2 to -0.3 eV for Ti, -1.1 to -0.3 eV for Cr, +0.3 to +0.4 eV for Fe and +0.2 to +0.9 eV for Co (at most 0.3%), and no other element was tested. A distance between such a line and another element's has that error too, and shifts between like compounds should be surer. On the molecules by which we chose the PAW files, r²SCAN's shifts differed on average from those of all-electron PySCF, whose whole core relaxes, by 0.04 eV for Hf (2%; 3 molecules; 0.25 eV in the final-state part alone), 0.05 eV for I (1%; 3 molecules; 0.32 eV in the final-state part alone), 0.04 eV for N (1%; 8 molecules; 0.02 eV in the final-state part alone) and 0.18 eV for Si (7%; 6 molecules; 0.11 eV in the final-state part alone). In tests on a few insulators and semiconductors, a line moved by 0.03 eV on average and 0.16 at most with the holes twice as far apart, at the same coverage (21 holes, in PBEsol); by 0.03 eV on average and 0.10 at most with a thicker slab (9 holes, in PBEsol); by 0.01 eV on average and 0.08 at most with a finer k-mesh (15 holes, in PBEsol); by 0.03 eV on average and 0.13 at most with a cutoff of 600 eV and exact projectors (9 holes, in r²SCAN). Between our thin slabs of one compound, the distance of the substrate's own lines from each other varies by up to about 0.4 eV (0.7 in SrTiO₃). No shift of a surface species from a free molecule was checked against measurements, and such a one also has the error of the face's vacuum level. The lines are for this coverage, and include the field of the species in the other cells. In three PBEsol tests outside metals, a quarter of the coverage moved a line by 0.14 to 0.37 eV, or 14 to 27% of the species' change to the vacuum level. A line also depends on its structure: bonds 0.02 Å shorter moved one molecule's Hf 4f by 0.22 eV.", "substrate": {"about": "Its own lines are of a hole on one atom near the clean slab's middle, which is only 4 Å under its outermost atoms, moved by their initial-state shifts to the mean of that element's atoms there.", "binding_energy_eV": {"Si 2p3/2": {"r²SCAN": 104.67, "HSE06": 104.68, "PBEsol": 104.55}, "N 1s": {"r²SCAN": 400.42, "HSE06": 400.44, "PBEsol": 400.55}}, "standard_deviation_of_those_atoms'_levels_in_r²SCAN_eV": {"Si": 0.05, "N": 0.1}, "electronic_permittivity_in_the_slab's_middle_in_r²SCAN": 4.0, "change_of_the_vacuum_level_from_the_clean_face's_in_r²SCAN_eV": 1.5}, "lines": [{"line": "Hf 4f7/2", "atom": "Hf1", "which_is": "Hf in HfI4, bonded to 4 I, and to N of the surface", "atoms_like_it_with_itself": 1, "bond_lengths_ang": {"I": [2.75, 2.75, 2.76, 2.81], "surface N": [2.2]}, "height_over_the_clean_face's_outermost_heavy_atom_ang": 2.2, "doubt": "Its energy was slow to settle, probably as electrons drifted into a level that the hole pulls down. So every functional's value may include some or all of that transfer, and a measured line may be split, or lie higher. ", "binding_energy_eV": {"r²SCAN": 21.13, "HSE06": 21.22, "PBEsol": 20.76}, "shifts": [{"from": "free HfI4's Hf bonded to 4 I", "eV": {"r²SCAN": -2.17, "HSE06": -2.12, "PBEsol": -2.2}, "initial-state_part_in_r²SCAN_eV": -1.28, "final-state_part_in_r²SCAN_eV": -0.89}], "in_r²SCAN": {"bader_charge_without_and_with_the_hole_e": [2.1, 1.85], "species'_gain_of_bader_electrons_with_the_hole": 0.26, "correction_for_the_hole's_images_already_included_eV": 2.43}}, {"line": "I 3d5/2", "atom": "I2", "which_is": "I in HfI4, bonded to Hf", "atoms_like_it_with_itself": 4, "bond_lengths_ang": {"Hf": [2.76]}, "hydrogen_bonds": ["accepted from N, 2.81 Å from the H", "accepted from N, 2.84 Å from the H"], "height_over_the_clean_face's_outermost_heavy_atom_ang": 2.5, "binding_energy_eV": {"r²SCAN": 623.41, "HSE06": 623.44, "PBEsol": 623.48}, "shifts": [{"from": "free HfI4's I bonded to Hf", "eV": {"r²SCAN": -2.89, "HSE06": -2.9, "PBEsol": -2.84}, "initial-state_part_in_r²SCAN_eV": -1.96, "final-state_part_in_r²SCAN_eV": -0.93}], "in_r²SCAN": {"bader_charge_without_and_with_the_hole_e": [-0.54, 0.09], "species'_gain_of_bader_electrons_with_the_hole": 0.13, "range_of_the_like_atoms'_initial-state_shifts_from_this_one_eV": [-0.09, 0.13], "correction_for_the_hole's_images_already_included_eV": 2.46}}, {"line": "N 1s", "atom": "N3", "which_is": "surface N bonded to 2 H and Si, and to Hf of the species", "atoms_like_it_with_itself": 1, "bond_lengths_ang": {"H": [1.04, 1.05], "Si": [1.82], "species Hf": [2.2]}, "hydrogen_bonds": ["donated to N, 1.84 Å from the H", "donated to N, 2.24 Å from the H"], "height_over_the_clean_face's_outermost_heavy_atom_ang": 0.0, "binding_energy_eV": {"r²SCAN": 402.93, "HSE06": 403.02, "PBEsol": 402.87}, "shifts": [{"from": "the substrate's own line", "eV": {"r²SCAN": 2.51, "HSE06": 2.59, "PBEsol": 2.32}, "initial-state_part_in_r²SCAN_eV": 2.22, "final-state_part_in_r²SCAN_eV": 0.29}], "in_r²SCAN": {"bader_charge_without_and_with_the_hole_e": [-1.69, -1.49], "correction_for_the_hole's_images_already_included_eV": 2.24}}], "agreement_of_the_functionals": {"shifts_whose_sign_they_agree_on": 3, "shifts_whose_sign_they_disagree_on": 0, "their_mean_span": "0.14 eV, or 5% of the shifts' mean size"}, "clean_face's_top_atoms'_binding_energies_in_r²SCAN_eV": ["N bonded to 2 H and Si, 0.0 Å deep: 402.16", "N bonded to H and 2 Si, 1.5 Å deep: 400.95", "N bonded to 3 Si, 1.2 Å deep: 400.59", "N bonded to 3 Si, 2.9 Å deep: 400.64"], "structure": {"about": "In Å, with z along the outward normal. The atoms with lines are numbered, and the rest of the species and the slab's nearest atoms follow.", "cell_ang": [[13.158, 0.0, 0.0], [-6.579, 11.395, 0.0], [0.0, 0.0, 22.0]], "atoms": ["Hf1 0.00 0.00 0.00", "I2 -2.41 1.33 0.29", "N3 0.10 -0.07 -2.19", "I -1.17 -2.22 1.11", "I 1.25 2.15 1.18", "I 2.45 -1.37 0.09", "H 1.13 -0.03 -2.34", "H -0.10 -1.07 -2.48", "Si -0.45 0.88 -3.64", "N 0.20 -2.44 -3.67", "N 0.22 2.43 -3.45", "H -3.34 -0.04 -1.99", "H 1.02 -2.61 -3.07", "H 1.95 3.25 -1.34", "H -1.41 3.42 -1.36", "N -0.03 0.00 -5.07", "N -2.14 1.02 -3.67", "H 4.79 -0.63 -1.50", "N 2.56 1.06 -3.68", "H -1.35 -4.10 -1.36", "H 3.13 0.75 -2.89", "H -2.49 1.69 -2.98", "H 1.78 -4.23 -1.39", "Si 0.69 -1.58 -5.08", "H 3.31 -3.95 -1.97", "H -4.81 -0.48 -1.38", "H 3.98 -2.29 -2.93", "N -4.29 -0.25 -2.22", "N -1.83 3.76 -2.22", "N 2.34 -4.08 -2.22"]}, "run_times": ["the ground state of a slab in VASP, in PBEsol and then r²SCAN and then HSE06, with its answer to a field (164 atoms): 2,387 s on 16 vCPUs (AMD EPYC).", "a core hole of a slab in VASP, in PBEsol and then r²SCAN and then HSE06, 3 runs (164 atoms): 1,250 to 1,317 s each on 16 vCPUs (AMD EPYC)."]}